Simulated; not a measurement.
{"series": "AlN with n Y on cation sites, in a cell of 48 formula units, as a film at -2% strain", "what_changes": "the number n", "about": "These values are gathered from the members' own records, and the series may have further members that aren't given here. A pair of members is compared in the methods that have both. The methods disagree on it if two put it in opposite orders, each by more than any stated margin, and it's otherwise too close to tell if one is within that margin. Signs are counted likewise. A percentage is null where the mean size is within the margin. Agreement between methods doesn't show that they're right.", "quantities": [{"quantity": "the wurtzite phase's gap, in eV", "methods_and_checks": ["DFT, from structures that the learned potential PET-MAD proposed. Each semilocal functional has its own relaxations, and any other method is a single point on those of r²SCAN+rVV10. A film is a bulk cell, strained from its own composition's stress-free wurtzite phase. The gap counts a defect's level. The nearest checks against measurements follow. The HSE06 gap, against AlScN, AlBN, AlYN and ZnMgO films: 12% off on 13 values (mark 10%); the changes are 39% off; 7 of 8 go the right way. This missed our marks."], "members": [{"member": "n = 0 (Al48N48)", "r²SCAN+rVV10": 5.27, "r²SCAN": 5.27, "PBEsol": 4.45, "LDA": 4.77, "HSE06": 6.02, "G₀W₀@r²SCAN": 6.83}, {"member": "n = 4 (Al44Y4N48)", "r²SCAN+rVV10": 4.31, "r²SCAN": 4.33, "PBEsol": 3.62, "LDA": 3.83, "HSE06": 5.1}, {"member": "n = 8 (Al40Y8N48)", "r²SCAN+rVV10": 3.93, "r²SCAN": 3.96, "PBEsol": 3.3, "LDA": 3.49, "HSE06": 4.7}, {"member": "n = 16 (Al32Y16N48)", "r²SCAN+rVV10": 3.24, "r²SCAN": 3.27, "PBEsol": 2.74, "LDA": 2.82, "HSE06": 3.98}], "agreement": {"margin": 0.03, "all methods": {"on_each_member's_sign": {"agree": 4, "disagree": 0}, "on_each_pair's_order": {"agree": 6, "disagree": 0}}, "r²SCAN against r²SCAN+rVV10": {"on_each_member's_sign": {"agree": 4, "disagree": 0}, "on_each_pair's_order": {"agree": 6, "disagree": 0}, "mean_difference": 0.02, "mean_absolute_difference_as_percent_of_the_mean_size": 0.5, "mean_absolute_difference_in_changes_between_members_as_percent_of_their_mean_size": 1.5}, "PBEsol against r²SCAN+rVV10": {"on_each_member's_sign": {"agree": 4, "disagree": 0}, "on_each_pair's_order": {"agree": 6, "disagree": 0}, "mean_difference": -0.66, "mean_absolute_difference_as_percent_of_the_mean_size": 15.8, "mean_absolute_difference_in_changes_between_members_as_percent_of_their_mean_size": 15.8}, "LDA against r²SCAN+rVV10": {"on_each_member's_sign": {"agree": 4, "disagree": 0}, "on_each_pair's_order": {"agree": 6, "disagree": 0}, "mean_difference": -0.46, "mean_absolute_difference_as_percent_of_the_mean_size": 11.0, "mean_absolute_difference_in_changes_between_members_as_percent_of_their_mean_size": 4.3}, "HSE06 against r²SCAN+rVV10": {"on_each_member's_sign": {"agree": 4, "disagree": 0}, "on_each_pair's_order": {"agree": 6, "disagree": 0}, "mean_difference": 0.762, "mean_absolute_difference_as_percent_of_the_mean_size": 18.2, "mean_absolute_difference_in_changes_between_members_as_percent_of_their_mean_size": 2.6}}}, {"quantity": "the barrier to uniform reversal by the layered hexagonal structure, in meV per formula unit", "methods_and_checks": ["DFT, from structures that the learned potential PET-MAD proposed. Each semilocal functional has its own relaxations, and any other method is a single point on those of r²SCAN+rVV10. A film is a bulk cell, strained from its own composition's stress-free wurtzite phase. A barrier is its top over the starting state, so it leaves out the larger climb from any lower structure on the way. Barriers have no measured values. The nearest checks against measurements follow, for r²SCAN+rVV10. The steepest slope of a uniform reversal's energy against its polarisation, in stress-free cells, against alloy films' coercive fields: 4.0 times as large on 9 values (mark 50%). This missed our marks. In clamped AlScN it's 6 times. Films switch by nuclei and moving walls. That slope's relative changes, against those of coercive fields: the changes are 39% off; 12 of 14 go the right way. This met our marks."], "members": [{"member": "n = 0 (Al48N48)", "r²SCAN+rVV10": 609.6, "r²SCAN": 611.4, "PBEsol": 567.5, "LDA": 583.8, "HSE06": 603.5, "RPA@r²SCAN": 605.1}, {"member": "n = 4 (Al44Y4N48)", "r²SCAN+rVV10": 567.6, "r²SCAN": 567.0, "PBEsol": 524.8, "LDA": 540.8, "HSE06": 558.3}, {"member": "n = 8 (Al40Y8N48)", "r²SCAN+rVV10": 535.0, "r²SCAN": 532.2, "PBEsol": 494.2, "LDA": 509.9, "HSE06": 524.9}, {"member": "n = 16 (Al32Y16N48)", "r²SCAN+rVV10": 441.5, "r²SCAN": 435.6, "PBEsol": 409.1, "LDA": 423.9, "HSE06": 430.0}], "agreement": {"margin": 2.0, "all methods": {"on_each_member's_sign": {"agree": 4, "disagree": 0}, "on_each_pair's_order": {"agree": 6, "disagree": 0}}, "r²SCAN against r²SCAN+rVV10": {"on_each_member's_sign": {"agree": 4, "disagree": 0}, "on_each_pair's_order": {"agree": 6, "disagree": 0}, "mean_difference": -1.88, "mean_absolute_difference_as_percent_of_the_mean_size": 0.5, "mean_absolute_difference_in_changes_between_members_as_percent_of_their_mean_size": 4.7}, "PBEsol against r²SCAN+rVV10": {"on_each_member's_sign": {"agree": 4, "disagree": 0}, "on_each_pair's_order": {"agree": 6, "disagree": 0}, "mean_difference": -39.5, "mean_absolute_difference_as_percent_of_the_mean_size": 7.3, "mean_absolute_difference_in_changes_between_members_as_percent_of_their_mean_size": 6.1}, "LDA against r²SCAN+rVV10": {"on_each_member's_sign": {"agree": 4, "disagree": 0}, "on_each_pair's_order": {"agree": 6, "disagree": 0}, "mean_difference": -23.8, "mean_absolute_difference_as_percent_of_the_mean_size": 4.4, "mean_absolute_difference_in_changes_between_members_as_percent_of_their_mean_size": 5.3}, "HSE06 against r²SCAN+rVV10": {"on_each_member's_sign": {"agree": 4, "disagree": 0}, "on_each_pair's_order": {"agree": 6, "disagree": 0}, "mean_difference": -9.25, "mean_absolute_difference_as_percent_of_the_mean_size": 1.7, "mean_absolute_difference_in_changes_between_members_as_percent_of_their_mean_size": 3.2}}}, {"quantity": "the barrier on the lowest free path found, in meV per formula unit", "methods_and_checks": ["DFT, from structures that the learned potential PET-MAD proposed. Each semilocal functional has its own relaxations, and any other method is a single point on those of r²SCAN+rVV10. A film is a bulk cell, strained from its own composition's stress-free wurtzite phase. A barrier is its top over the starting state, so it leaves out the larger climb from any lower structure on the way. On a free path the rows of atoms needn't reverse in step, so its barrier depends on the cell's size. The main method is r²SCAN+rVV10. The other methods have only the saddle that is highest in the main one. Barriers have no measured values. The nearest checks against measurements follow, for r²SCAN+rVV10. The steepest slope of a uniform reversal's energy against its polarisation, in stress-free cells, against alloy films' coercive fields: 4.0 times as large on 9 values (mark 50%). This missed our marks. In clamped AlScN it's 6 times. Films switch by nuclei and moving walls. That slope's relative changes, against those of coercive fields: the changes are 39% off; 12 of 14 go the right way. This met our marks."], "members": [{"member": "n = 0 (Al48N48)", "r²SCAN+rVV10": 106.1, "r²SCAN": 101.7, "PBEsol": 104.1, "LDA": 108.2, "HSE06": 102.7}, {"member": "n = 4 (Al44Y4N48)", "r²SCAN+rVV10": 73.2, "r²SCAN": 68.6, "PBEsol": 73.8, "LDA": 77.2, "HSE06": 69.6}, {"member": "n = 8 (Al40Y8N48)", "r²SCAN+rVV10": 64.7, "r²SCAN": 60.5, "PBEsol": 64.2, "LDA": 67.5, "HSE06": 60.4}, {"member": "n = 16 (Al32Y16N48)", "r²SCAN+rVV10": 26.2, "r²SCAN": 21.6, "PBEsol": 28.6, "LDA": 31.1, "HSE06": 20.5}], "agreement": {"margin": 2.0, "all methods": {"on_each_member's_sign": {"agree": 4, "disagree": 0}, "on_each_pair's_order": {"agree": 6, "disagree": 0}}, "r²SCAN against r²SCAN+rVV10": {"on_each_member's_sign": {"agree": 4, "disagree": 0}, "on_each_pair's_order": {"agree": 6, "disagree": 0}, "mean_difference": -4.45, "mean_absolute_difference_as_percent_of_the_mean_size": 6.6, "mean_absolute_difference_in_changes_between_members_as_percent_of_their_mean_size": 0.6}, "PBEsol against r²SCAN+rVV10": {"on_each_member's_sign": {"agree": 4, "disagree": 0}, "on_each_pair's_order": {"agree": 6, "disagree": 0}, "mean_difference": 0.125, "mean_absolute_difference_as_percent_of_the_mean_size": 2.0, "mean_absolute_difference_in_changes_between_members_as_percent_of_their_mean_size": 5.8}, "LDA against r²SCAN+rVV10": {"on_each_member's_sign": {"agree": 4, "disagree": 0}, "on_each_pair's_order": {"agree": 6, "disagree": 0}, "mean_difference": 3.45, "mean_absolute_difference_as_percent_of_the_mean_size": 5.1, "mean_absolute_difference_in_changes_between_members_as_percent_of_their_mean_size": 3.9}, "HSE06 against r²SCAN+rVV10": {"on_each_member's_sign": {"agree": 4, "disagree": 0}, "on_each_pair's_order": {"agree": 6, "disagree": 0}, "mean_difference": -4.25, "mean_absolute_difference_as_percent_of_the_mean_size": 6.3, "mean_absolute_difference_in_changes_between_members_as_percent_of_their_mean_size": 3.1}}}, {"quantity": "the polarisation that reverses by the layered hexagonal structure, in μC/cm²", "methods_and_checks": ["DFT, from structures that the learned potential PET-MAD proposed. Each semilocal functional has its own relaxations, and any other method is a single point on those of r²SCAN+rVV10. A film is a bulk cell, strained from its own composition's stress-free wurtzite phase. The nearest checks against measurements follow, for r²SCAN+rVV10. The polarisation, against the remanent one of AlScN, AlBN, AlYN, AlGdN, GaScN and ZnMgO films: 7% off on 15 values (mark 10%); the changes are 37% off; 6 of 6 go the right way. This met our marks."], "members": [{"member": "n = 0 (Al48N48)", "r²SCAN+rVV10": 144.7, "r²SCAN": 144.4, "PBEsol": 143.8, "LDA": 146.3}, {"member": "n = 4 (Al44Y4N48)", "r²SCAN+rVV10": 137.2, "r²SCAN": 136.8, "PBEsol": 136.4, "LDA": 138.7}, {"member": "n = 8 (Al40Y8N48)", "r²SCAN+rVV10": 131.0, "r²SCAN": 130.7, "PBEsol": 130.2, "LDA": 132.3}, {"member": "n = 16 (Al32Y16N48)", "r²SCAN+rVV10": 117.5, "r²SCAN": 117.3, "PBEsol": 116.5, "LDA": 118.3}], "agreement": {"margin": 0.3, "all methods": {"on_each_member's_sign": {"agree": 4, "disagree": 0}, "on_each_pair's_order": {"agree": 6, "disagree": 0}}, "r²SCAN against r²SCAN+rVV10": {"on_each_member's_sign": {"agree": 4, "disagree": 0}, "on_each_pair's_order": {"agree": 6, "disagree": 0}, "mean_difference": -0.3, "mean_absolute_difference_as_percent_of_the_mean_size": 0.2, "mean_absolute_difference_in_changes_between_members_as_percent_of_their_mean_size": 0.7}, "PBEsol against r²SCAN+rVV10": {"on_each_member's_sign": {"agree": 4, "disagree": 0}, "on_each_pair's_order": {"agree": 6, "disagree": 0}, "mean_difference": -0.875, "mean_absolute_difference_as_percent_of_the_mean_size": 0.7, "mean_absolute_difference_in_changes_between_members_as_percent_of_their_mean_size": 0.8}, "LDA against r²SCAN+rVV10": {"on_each_member's_sign": {"agree": 4, "disagree": 0}, "on_each_pair's_order": {"agree": 6, "disagree": 0}, "mean_difference": 1.3, "mean_absolute_difference_as_percent_of_the_mean_size": 1.0, "mean_absolute_difference_in_changes_between_members_as_percent_of_their_mean_size": 3.0}}}]}